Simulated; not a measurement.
{"formula": "BaGeTeO6", "space_group": "P312", "property": "band gap under pressure", "method": {"name": "r²SCAN, from cells of slightly less and more volume with the shape and atoms relaxed, at 0 K", "program": "dft", "known_error": "In our tests of r²SCAN on nine mostly stiff crystals without moments, the gap's dE/d ln V was on average 1.0 eV from the measured one and its dE/dP 7 meV per GPa, though a soft crystal's error per GPa can be many times that."}, "notes": ["The slopes leave out spin–orbit coupling, which can change them.", "The remaining notes are on the crystal's structure and ground state.", "The gap in r²SCAN is typically 20 to 30% too narrow, by our tests."], "values": {"gap_slope_with_pressure_meV_per_GPa": 50.1, "gap_slope_with_log_volume_eV": -5.03, "least_direct_gap_slope_with_log_volume_eV": -5.4, "hydrostatic_bulk_modulus_GPa": 100}, "structure": {"cell": {"a": 5.11, "c": 5.848}, "sites": [["Ba", "1a", 0, 0, 0], ["Ge", "1d", "1/3", "2/3", 0.5], ["Te", "1f", "2/3", "1/3", 0.5], ["O", "6l", 0.0039, 0.3885, 0.6856]], "relaxed_in": "r²SCAN", "starting_structure": "a calculated one, made by putting other elements into a structure from the Materials Project or the Crystallography Open Database and relaxing it with the learned potential PET-OMat"}, "ground_state": {"method": "r²SCAN", "program": "dft", "energy_above_hull_meV_per_atom": 0, "band_gap_eV": 3.93, "band_gap_with_spin_orbit_eV": 3.93, "magnetic_order": "none"}, "notes_on_the_results": {"notes": ["With 2% less and more volume (steps of 0.02 in ln V), and the shape and atoms relaxed, the pressure changes by +2.10 and −1.91 GPa, which is a bulk modulus of 100 GPa. Each 1% of volume changes a by 0.21% and c by 0.58%.", "The r²SCAN gap changes by +99 meV when squeezed and by −102 meV when stretched, so dE/d ln V is −5.03 eV and dE/dP is 50.1 meV per GPa.", "The least direct gap changes by +107 meV when squeezed and by −110 meV when stretched, so its dE/d ln V is −5.40 eV and its dE/dP is 53.9 meV per GPa."]}, "run_times": {"this_property": ["r²SCAN relaxation in a fixed cell, 5 runs (9 atoms, 448 k-points): from 6 s (1 step) to 16 s (4 steps) on 16 vCPUs (AMD EPYC), summing to 53 s.", "r²SCAN single point with band energies, 3 runs (9 atoms, 81 k-points, bands at 40 k-points): 12 to 17 s each on 4 vCPUs (AMD EPYC), summing to 45 s.", "Together these used 17 vCPU-minutes."]}}